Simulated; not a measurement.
{"material": "amorphous SiO₂/largely crystalline HfO₂ with an oxide layer of Ho, at 10.9×10¹⁴ cations/cm²", "family": "thinner and thicker dipole layers between amorphous silica and largely crystalline hafnia", "design": {"dopant": "Ho", "codopant": null, "share": 50, "cations": 12}, "added_cations_1e14_per_cm2": {"Ho": 10.88}, "method": "Learned potentials made this structure. NEP89 quenched the two films, and PET-MAD relaxed them, and then, with every mass set to 25 u, melted the middle of the stack at 5000 K, held it at 3200 K for 4.5 ps, cooled it to 1400 K in 9 ps and then to 100 K, and relaxed it. r²SCAN in our DFT code at 500 eV (PAW, Γ point, dipole correction) then relaxed it for up to 12 steps, towards 0.12 eV/Å. Atoms tagged 0 stayed where the potentials put them, and those tagged 2 moved as one body. The undoped stacks' and crystalline oxides' values were calculated beforehand in our DFT code, with the same PAW files. A threshold shift is the vacuum step of a blank, which is the same stack with a layer of HfO₂, less this stack's. The learned potential is poor for open 4f shells, so it melted Y in place of Ho, and only the DFT relaxation tells the two apart. There Ho is trivalent, with its 4f electrons held in the core, so their levels are left out of the gap. The blank's layer has as many cations as this one. What HSE06 adds to the blank is taken from a blank with eight. No cell was tested for whether bonds still join the silica to the hafnia.", "check_against_measurements": "At this dose the method failed its check. With La, Al and Y, mean shifts from the blank were 0.37 V off, where predicting no shift gives 0.29, though the three came out in the measured order. From the stack with no layer, which wasn't the check's zero, they were 0.20 V off. The measured values were interpolated or scaled from other doses, and the other elements and quantities are unchecked at this one. No measured shift was compared for Ho.", "limits": "There is no silicon channel, gate metal or fixed charge, and the layer was put at the interface by hand. The potentials have no explicit long-range electrostatics. PET-MAD's energies favour large dipoles more than r²SCAN's do, so it probably exaggerates differences between layers. The slab's free faces can set its gap. The melt's height is fixed by an assumed volume for each oxide, which the added thickness mostly repeats.", "note": "This is one small glass. Its step scatters from glass to glass by 0.6 to 1.2 V, depending on the layer, so only the mean of many is a prediction. A state's shares are as our DFT code divides it among the atoms, and another division would give other shares.", "caution": "Some of these results are doubtful; see the notes after them.", "zero_of_the_shifts": "The blank only adds HfO₂ to HfO₂, which should shift nothing, yet its vacuum step lies 0.41 ± 0.05 V from that of the stack with no layer, for an unknown cause. So the zero of these shifts is unsure by about that much, and those from the blank were mostly more negative than the measured ones.", "threshold_shift_of_all_cells_V": {"mean": -0.715, "standard_error": 0.075, "cells": 128, "mean_from_the_stack_with_no_layer": -0.305}, "r2SCAN": {"vacuum_step_hafnia_less_silica_eV": -1.49, "slab_gap_eV": 4.336, "highest_filled_state_shares": {"Si": 0.03, "O": 0.94, "Hf": 0.0, "Ho": 0.03}, "lowest_empty_state_shares": {"Si": 0.02, "O": 0.52, "Hf": 0.31, "Ho": 0.15}, "threshold_shift_V": -0.439, "largest_force_left_eV_per_angstrom": 0.118, "dopants": {"Ho": {"effective_coordination_number": 5.17, "oxygen_bond_angstrom": 2.23, "share_of_its_oxygens_on_Si": 0.54, "share_of_its_oxygens_on_Hf": 0.38}}, "Si_O_Si_bridges": 37, "oxygens_on_one_Si": 21, "O_O_bonds": 0}, "structure_from_the_learned_potentials": {"cell_angstrom": [10.5, 10.5, 31.0], "elements": "Si Si O O Si O O Si O Si Si Si O O O O Si Si O O O O Si O O O O O Si O Si O O O O O Si O Si O Si O O O O O O O O O Si O Si Si Si Si O Si O O O O O Si Si O O O O O O Si O Hf O Hf O O O O O O O O O Hf O Hf Hf O O O O O O Hf Hf O Hf Hf O O O O O O Hf Hf O Hf Hf Hf O O Hf O Hf O O Hf O Hf O O Hf Hf O Hf O O O O O O Hf O O O O Hf O Hf O O O Ho O Ho O O O Ho O Ho Ho Ho O O O O O O O Ho O O O O Ho Ho O Ho Ho Ho", "tags": "011000010001101000101101010110100101011010111000000101110001111011010101222121111121211212211212111121122221112122212222222212112221112211221111111111111111111111111111111111", "positions_angstrom": [[4.136, 7.156, 6.514], [6.496, 7.865, 12.862], [9.018, 2.597, 13.972], [8.192, 3.64, 8.832], [0.783, 10.255, 6.166], [3.46, 0.611, 9.198], [5.888, 6.121, 8.733], [2.731, 6.583, 11.027], [10.328, 5.417, 8.111], [1.398, 2.364, 6.659], [1.23, 7.497, 6.085], [4.804, 5.473, 18.226], [7.234, 6.811, 11.783], [1.045, 3.868, 6.235], [2.105, 3.546, 9.526], [9.166, 0.664, 9.031], [3.33, 0.616, 7.591], [4.938, 7.411, 9.129], [3.519, 5.266, 17.243], [4.761, 0.127, 7.051], [7.242, 1.532, 12.359], [10.003, 9.429, 14.584], [5.347, 4.935, 7.71], [3.184, 10.06, 11.517], [4.253, 4.158, 8.62], [7.043, 5.567, 19.969], [7.31, 9.97, 7.267], [1.432, 6.503, 10.012], [8.476, 5.815, 11.897], [4.71, 5.647, 6.395], [9.939, 9.632, 9.807], [0.608, 2.029, 8.04], [0.932, 1.259, 5.53], [1.423, 1.402, 10.684], [3.703, 7.352, 8.073], [3.395, 5.032, 11.169], [5.804, 9.42, 7.335], [1.086, 9.673, 9.702], [0.761, 9.43, 15.654], [8.168, 1.87, 6.885], [0.925, 2.477, 9.605], [9.794, 10.191, 6.762], [5.221, 7.082, 13.377], [4.433, 2.779, 10.988], [2.328, 7.104, 12.465], [0.265, 6.257, 5.642], [1.03, 7.616, 7.714], [5.348, 8.243, 6.267], [2.071, 10.156, 7.184], [5.714, 8.797, 8.839], [7.937, 3.423, 7.259], [10.18, 3.129, 10.377], [8.584, 0.428, 7.509], [2.288, 0.073, 10.326], [3.601, 3.815, 10.061], [3.303, 4.159, 15.939], [6.418, 3.913, 7.082], [10.377, 4.962, 6.548], [2.784, 7.264, 5.657], [4.113, 7.359, 10.512], [9.411, 9.778, 11.302], [9.356, 5.931, 13.183], [8.086, 4.047, 11.664], [0.256, 6.779, 8.879], [7.743, 2.916, 13.041], [9.2, 5.654, 10.412], [2.973, 2.084, 6.961], [9.696, 8.044, 9.309], [0.846, 8.879, 5.315], [6.352, 9.365, 12.215], [8.918, 4.305, 6.304], [8.932, 4.058, 10.167], [3.515, 0.306, 25.621], [10.135, 7.304, 24.158], [6.001, 2.054, 23.858], [8.366, 5.534, 21.629], [5.999, 5.553, 23.865], [1.69, 9.09, 20.08], [9.787, 1.981, 20.052], [4.286, 2.902, 15.992], [2.071, 7.284, 21.818], [2.059, 0.332, 21.888], [0.75, 9.052, 23.865], [4.569, 9.032, 15.395], [0.748, 5.554, 23.871], [0.559, 7.346, 20.332], [1.737, 5.706, 19.804], [2.222, 2.055, 25.25], [9.03, 9.085, 18.016], [8.764, 3.803, 25.626], [8.725, 2.059, 23.662], [10.334, 7.254, 18.39], [9.845, 0.299, 22.048], [3.478, 2.061, 23.666], [4.544, 0.286, 21.954], [10.135, 3.804, 24.155], [3.189, 2.086, 21.541], [9.654, 5.51, 20.153], [0.51, 3.741, 20.192], [8.436, 2.027, 21.512], [6.0, 9.053, 23.862], [7.283, 7.357, 21.783], [4.431, 5.508, 19.857], [3.476, 9.052, 23.669], [3.513, 3.803, 25.624], [8.722, 5.553, 23.669], [2.221, 5.552, 25.254], [3.196, 9.059, 21.559], [4.503, 8.886, 20.015], [8.384, 9.082, 21.554], [2.221, 9.052, 25.253], [0.649, 0.362, 20.472], [8.764, 0.306, 25.616], [8.762, 7.304, 25.628], [7.47, 9.052, 25.25], [9.822, 7.384, 21.965], [10.138, 0.304, 24.149], [6.323, 3.802, 25.675], [3.472, 5.553, 23.668], [7.472, 2.055, 25.246], [3.512, 7.303, 25.623], [4.888, 0.304, 24.151], [6.325, 0.306, 25.675], [1.072, 3.802, 25.681], [3.125, 5.58, 21.539], [7.47, 5.552, 25.253], [7.15, 8.808, 19.628], [5.844, 3.741, 20.335], [1.075, 0.305, 25.676], [1.072, 7.306, 25.685], [6.322, 7.304, 25.678], [5.738, 4.16, 18.177], [7.056, 2.194, 19.67], [2.054, 3.869, 21.652], [4.884, 3.803, 24.15], [8.724, 9.05, 23.667], [4.594, 3.899, 21.993], [8.106, 7.652, 16.933], [0.75, 2.056, 23.862], [4.885, 7.302, 24.152], [5.476, 6.931, 18.064], [5.859, 7.339, 20.285], [4.62, 7.205, 21.963], [9.831, 3.764, 21.985], [1.764, 2.012, 19.985], [5.052, 0.625, 11.741], [1.72, 3.901, 16.044], [4.559, 3.714, 13.151], [1.239, 7.806, 15.649], [4.51, 2.201, 20.048], [0.112, 4.136, 18.231], [6.046, 8.898, 16.93], [3.574, 5.111, 14.642], [5.693, 0.276, 20.01], [6.647, 2.126, 17.44], [3.353, 7.435, 14.285], [4.429, 1.554, 13.552], [7.76, 10.468, 17.35], [7.626, 8.235, 14.005], [7.296, 3.739, 21.769], [5.169, 0.389, 17.502], [9.687, 9.302, 19.98], [0.124, 9.815, 17.117], [10.014, 3.383, 15.856], [1.926, 10.45, 15.286], [6.581, 3.797, 13.693], [7.327, 0.291, 21.56], [8.225, 3.476, 16.991], [8.622, 5.427, 18.067], [1.221, 5.861, 17.384], [9.874, 5.514, 16.132], [3.894, 0.649, 15.51], [8.433, 10.21, 13.05], [9.392, 7.253, 14.905]]}, "structure_after_r2SCAN": {"cell_angstrom": [10.5, 10.5, 31.0], "elements": "Si Si O O Si O O Si O Si Si Si O O O O Si Si O O O O Si O O O O O Si O Si O O O O O Si O Si O Si O O O O O O O O O Si O Si Si Si Si O Si O O O O O Si Si O O O O O O Si O Hf O Hf O O O O O O O O O Hf O Hf Hf O O O O O O Hf Hf O Hf Hf O O O O O O Hf Hf O Hf Hf Hf O O Hf O Hf O O Hf O Hf O O Hf Hf O Hf O O O O O O Hf O O O O Hf O Hf O O O Ho O Ho O O O Ho O Ho Ho Ho O O O O O O O Ho O O O O Ho Ho O Ho Ho Ho", "tags": "011000010001101000101101010110100101011010111000000101110001111011010101222121111121211212211212111121122221112122212222222212112221112211221111111111111111111111111111111111", "positions_angstrom": [[4.136, 7.156, 6.514], [6.388, 8.178, 12.505], [8.695, 2.815, 13.818], [8.192, 3.64, 8.832], [0.783, 10.255, 6.166], [3.46, 0.611, 9.198], [5.888, 6.121, 8.733], [2.677, 6.681, 10.985], [10.328, 5.417, 8.111], [1.398, 2.364, 6.659], [1.23, 7.497, 6.085], [4.238, 5.812, 17.805], [7.074, 6.994, 11.518], [1.045, 3.868, 6.235], [2.029, 3.655, 9.46], [9.166, 0.664, 9.031], [3.33, 0.616, 7.591], [4.938, 7.411, 9.129], [2.936, 5.651, 16.838], [4.761, 0.127, 7.051], [7.072, 1.797, 12.054], [9.671, 9.854, 14.457], [5.347, 4.935, 7.71], [3.127, 10.165, 11.57], [4.253, 4.158, 8.62], [6.335, 5.961, 19.57], [7.31, 9.97, 7.267], [1.428, 6.479, 9.957], [8.329, 6.021, 11.689], [4.71, 5.647, 6.395], [9.943, 9.656, 9.796], [0.608, 2.029, 8.04], [0.932, 1.259, 5.53], [1.417, 1.482, 10.651], [3.703, 7.352, 8.073], [3.309, 5.125, 11.162], [5.804, 9.42, 7.335], [1.086, 9.722, 9.694], [0.488, 9.819, 15.435], [8.168, 1.87, 6.885], [0.889, 2.549, 9.587], [9.794, 10.191, 6.762], [5.066, 7.588, 13.121], [4.259, 2.869, 10.987], [2.137, 7.349, 12.3], [0.265, 6.257, 5.642], [1.03, 7.616, 7.714], [5.348, 8.243, 6.267], [2.071, 10.156, 7.184], [5.714, 8.797, 8.839], [7.937, 3.423, 7.259], [10.161, 3.223, 10.393], [8.584, 0.428, 7.509], [2.264, 0.125, 10.335], [3.507, 3.923, 10.033], [2.704, 4.715, 15.428], [6.418, 3.913, 7.082], [10.377, 4.962, 6.548], [2.784, 7.264, 5.657], [4.084, 7.407, 10.487], [9.442, 9.825, 11.296], [9.188, 6.167, 12.986], [7.973, 4.26, 11.521], [0.256, 6.779, 8.879], [7.481, 3.155, 12.821], [9.175, 5.781, 10.278], [2.973, 2.084, 6.961], [9.706, 8.082, 9.287], [0.846, 8.879, 5.315], [6.341, 9.632, 11.773], [8.918, 4.305, 6.304], [8.935, 4.168, 10.114], [2.696, 0.708, 25.193], [9.315, 7.706, 23.73], [5.182, 2.456, 23.43], [7.641, 5.92, 21.18], [5.179, 5.955, 23.437], [0.932, 9.478, 19.697], [9.051, 2.39, 19.61], [3.445, 3.302, 15.313], [1.304, 7.67, 21.444], [1.279, 0.736, 21.481], [-0.07, 9.454, 23.437], [4.274, 9.418, 15.248], [-0.072, 5.956, 23.443], [-0.155, 7.724, 19.972], [1.079, 6.152, 19.399], [1.402, 2.457, 24.822], [8.699, 9.516, 17.532], [7.944, 4.205, 25.198], [7.905, 2.461, 23.234], [9.76, 7.682, 17.994], [9.068, 0.702, 21.607], [2.658, 2.463, 23.238], [3.748, 0.676, 21.539], [9.315, 4.206, 23.727], [2.427, 2.479, 21.116], [8.962, 5.897, 19.684], [-0.204, 4.108, 19.745], [7.686, 2.425, 21.097], [5.18, 9.455, 23.434], [6.515, 7.763, 21.363], [3.752, 5.885, 19.408], [2.656, 9.454, 23.241], [2.693, 4.205, 25.196], [7.902, 5.955, 23.241], [1.401, 5.954, 24.826], [2.431, 9.455, 21.136], [3.73, 9.278, 19.587], [7.592, 9.492, 21.114], [1.401, 9.454, 24.825], [-0.092, 0.758, 20.054], [7.944, 0.708, 25.188], [7.942, 7.706, 25.2], [6.65, 9.454, 24.822], [9.033, 7.764, 21.537], [9.318, 0.706, 23.721], [5.503, 4.204, 25.247], [2.653, 5.955, 23.24], [6.652, 2.457, 24.818], [2.692, 7.705, 25.195], [4.068, 0.706, 23.723], [5.505, 0.708, 25.248], [0.253, 4.204, 25.254], [2.391, 5.974, 21.095], [6.65, 5.954, 24.825], [6.322, 9.254, 19.229], [5.111, 4.124, 19.938], [0.255, 0.707, 25.248], [0.252, 7.708, 25.257], [5.502, 7.706, 25.25], [5.09, 4.449, 17.772], [6.373, 2.556, 19.361], [1.29, 4.269, 21.204], [4.064, 4.205, 23.722], [7.904, 9.452, 23.239], [3.818, 4.319, 21.565], [7.608, 8.122, 16.575], [-0.07, 2.458, 23.434], [4.065, 7.704, 23.724], [4.939, 7.26, 17.651], [5.112, 7.732, 19.885], [3.84, 7.598, 21.531], [9.055, 4.172, 21.546], [1.044, 2.379, 19.554], [4.961, 0.822, 11.588], [1.107, 4.678, 15.436], [4.278, 3.812, 13.121], [0.881, 8.18, 15.45], [3.786, 2.591, 19.665], [-0.342, 4.482, 17.784], [5.655, 9.307, 16.812], [3.352, 5.619, 14.272], [4.931, 0.676, 19.636], [6.428, 2.416, 17.216], [3.219, 7.866, 14.024], [4.494, 1.65, 13.476], [7.405, 10.929, 16.981], [7.511, 8.568, 13.625], [6.532, 4.142, 21.381], [4.771, 0.876, 17.269], [8.927, 9.698, 19.546], [-0.1, 10.274, 16.908], [9.517, 3.919, 15.577], [1.66, 10.766, 14.96], [6.316, 4.053, 13.436], [6.548, 0.688, 21.178], [7.7, 4.027, 16.701], [7.987, 6.005, 17.623], [0.702, 6.303, 17.072], [9.316, 6.018, 15.875], [3.584, 0.996, 15.307], [8.271, 10.535, 12.81], [9.205, 7.643, 14.526]]}, "notes_on_the_results": {"known_limit": "Where our DFT code holds a lanthanide's 4f shell in the core, it uses pslibrary's PAW files with an added f projector. That projector was set by agreement with VASP, so a repeat in VASP isn't wholly independent. "}, "run_times": ["melt and quench of 2 cells with the learned potential PET-MAD, 64 runs (174 atoms): 2,765 to 5,926 s each on 4 vCPUs (AMD EPYC, Intel Xeon).", "r²SCAN relaxation in our DFT code, 128 runs (174 atoms): 174 to 1,104 s each on 16 vCPUs (AMD EPYC, Intel Xeon).", "HSE06 single point in our DFT code, 4 runs (174 atoms): 585 to 1,023 s each on 16 vCPUs (AMD EPYC, Intel Xeon)."]}